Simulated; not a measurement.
{"formula": "CsPdPS4", "space_group": "I4/mcm", "property": "spin–orbit splittings at the band edges", "method": {"name": "r²SCAN with spin–orbit coupling", "program": "dft", "known_error": "In our tests on 11 semiconductors with no atom heavier than tellurium, r²SCAN's split-off energies were typically 5% under the measured ones (in Carrier and Wei, arXiv:cond-mat/0403409), while its gaps are usually too narrow, and its spin splittings have had only one test against measurement (Sakano et al., arXiv:1205.3005)."}, "notes": ["The bands, and so the gap, were made self-consistent with spin–orbit coupling, with no atom moved.", "The crystal has an inversion, which with time reversal keeps every level twofold, so no band's spins are split.", "Coordinates of k are in the reciprocal axes of the conventional cell.", "The remaining notes are on the crystal's structure and ground state.", "The gap in r²SCAN+rVV10 is typically 20 to 30% too narrow, by our tests."], "values": {"r²SCAN_gap_without_the_coupling_eV": 1.72, "r²SCAN_gap_with_the_coupling_eV": 1.71, "valence_top_at": "Γ", "conduction_bottom_at": "zone-boundary point k = (0.5, 0.5, 0)", "valence_spin_splitting_meV": 0, "valence_spin_splitting_coefficient_α_eV_Å": 0, "conduction_spin_splitting_meV": 0, "conduction_spin_splitting_coefficient_α_eV_Å": 0}, "structure": {"cell": {"a": 8.481, "c": 12.308}, "sites": [["Cs", "4a", 0, 0, 0.25], ["Pd", "4d", 0, 0.5, 0], ["P", "4b", 0, 0.5, 0.25], ["S", "16l", 0.1297, 0.6297, 0.1415]], "relaxed_in": "r²SCAN+rVV10", "starting_structure": "a calculated one, made by putting other elements into a structure from the Materials Project or the Crystallography Open Database and relaxing it with the learned potential PET-OMat"}, "ground_state": {"method": "r²SCAN+rVV10", "program": "dft", "energy_above_hull_meV_per_atom": 5, "magnetic_order": "none"}, "notes_on_the_results": {"notes": ["Without the coupling, neither edge is a threefold level that lies clear of the other bands, so no split-off energy is given."]}, "run_times": {"this_property": ["r²SCAN single point, 2 runs (14 atoms): 11 s (3×3×3 k-mesh) and 18 s (5×5×5 k-mesh) on 4 vCPUs (Intel Xeon).", "r²SCAN single point with band energies (14 atoms, 3×3×3 k-mesh, bands at 37 k-points): 12 s on 16 vCPUs (Intel Xeon).", "r²SCAN single point with band energies (14 atoms, 3×3×3 k-mesh, bands at 25 k-points): 14 s on 4 vCPUs (Intel Xeon).", "r²SCAN+SOC single point with band energies (14 atoms, 3×3×3 k-mesh, with a search for the band edges over many further k-points): 13 s on 16 vCPUs (Intel Xeon).", "Together these used 9.5 vCPU-minutes."]}}